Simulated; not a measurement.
{"step": "RhCl(CO)2* → RhCl(CO)* + CO*", "covered_by": "C2H5*, 4 in the cell, or 4.0 a nm²", "face": "RhAl(110)", "about": "Part of a network of reactions for the thermal atomic layer deposition of RhAl on itself. The slab was cut from the crystal at rev-vdW-DF2's lattice (a = 2.990 Å), and is 6.4 Å thick, with its lowest 50% of atoms held and Al and Rh outermost. In rev-vdW-DF2 it had the lowest surface energy of 8 endings of 5 low-index faces that aren't polar, each in its smallest cell, at chemical potentials midway between those of the film's equilibria with its two neighbouring solids. In rev-vdW-DF2's tests of this slab with Cl, CO and an adatom, a finer k-mesh than the energies' moved an energy of adsorption by up to 0.04 eV (2.3%), a wider cell (where the site was the same) by 0.009 eV (0.5%), and more held layers by 0.06 eV (3.7%), where the percentages are of those energies' mean size.", "method": "Plane-wave PAW DFT in our DFT code. rev-vdW-DF2 made the structures and vibrations, from starts that learned potentials proposed, and r²SCAN+rVV10, optB88-vdW and RPBE are single points on those structures. optB88-vdW is close kin to rev-vdW-DF2, so their agreement shows little. RPBE has no dispersion, so it binds large fragments too weakly, to the slab and to each other. A star marks what is adsorbed. Energies are electronic, with no zero-point energy unless they say so. PET-MAD ran with D3 dispersion. The slab is Al32Rh32, with its lowest 32 atoms held, in a cell of 1.01 nm² by 25 Å, with a dipole correction. Its k-mesh is 2×2 shifted for structures and 3×3 for energies, which are extrapolated from a Gaussian smearing of 0.2 eV. Each energy had a search for lower electronic states. rev-vdW-DF2's also tested for a magnet, and the other methods have spin only where it found one. In a bond or a structure the slab's atoms are marked (s) and the layer's (l), and z is from the slab's highest atom under the layer alone. Atoms count as bonded within 1.22 times the sum of their covalent radii plus 0.1 Å, and hollows of different stacking aren't told apart. Wavenumbers are with the slab held still, so by the reduced mass the stretch of a bond to one of its atoms is too low, by up to about half where that atom is much the lighter. The layer is held still too, so the stretch of a heavy atom's bond to one of its light atoms can be several times too low. The layer's copies are spectators, and whatever the equation names is added to them. Every structure has that same count, which stay whole on the slab but are arranged anew, and its energy is taken against the layer alone, as its own search arranged it, which needn't be the lowest way. What is added can squeeze the spectators into the rest of a small cell, which can cost more than on a wide face at this coverage. Only a metal atom that is added, bare or in a complex, may bond to spectators, and not if one of its ligands is their like. Any other bond to one counts as another species, and so as another step. Whether such a layer would form, or last at a process's temperature, isn't tested here. Each reactant and product is at its lowest found, in a cell of its own with the whole layer. But RhCl(CO)2* was sought by landing the free molecule, so a lower form may lie behind a barrier. A path may pass through such a form, and the values still count from the given one.", "the_layer_alone_in_rev-vdW-DF2": {"copies_by_their_bonds": {"C to 1 Rh": 4}}, "search": "The learned potential PET-MAD began 18 scans and 40 guesses with the bonds half made, tried tops in 64 further arrangements of the spectators, and refined the lowest. DFT tried 3 of its lowest paths, and a lower one may exist. Moves between sites, of the spectators too, are taken to be faster than the step.", "known_errors": ["Against 15 barriers of small molecules on Ru, Rh, Ir and NiAl, derived from measurements (three are those of functionals that match molecular beams, one of them RPBE), the mean absolute error was 0.41 eV (46% of the mean size) in rev-vdW-DF2, 0.50 (55%) in r²SCAN+rVV10, 0.35 (39%) in optB88-vdW and 0.16 (18%) in RPBE. On average rev-vdW-DF2 put the 7 from the gas 0.56 eV (77%) too low, the 5 splittings on the surface 0.29 eV (31%) too low and the 3 recombinations 0.28 eV (22%) too high. In rev-vdW-DF2, 29 differences between them of over 0.2 eV (0.87 on average) were 58% off, and 86% had the right sign. So rev-vdW-DF2 missed our pass mark (0.2 eV and 25%, with differences under 50% off and 85% right in sign). RPBE met it. Trends between faces are barely tested. No measured case had a halogen, a precursor or a large ligand, or was on Mo or a silicide.", "In all 26 whole reactions that were checked against tabulated enthalpies (of metal halides, carbonyls and RuO₄), all four methods put the way from the gaseous precursor to the film too far uphill, by a mean 1.6 to 1.9 eV a molecule (47% to 57% of the mean size). Their spread doesn't show this error, and how it's shared among the steps is unknown.", "That check is of clean faces. Among spectators only two values were checked, water's binding among O on Ru and CO's barrier to burning among O on Rh (with 0.44 of a layer, against the measured 0.5), and the mean absolute error was 0.18 eV (20% of the mean size) in rev-vdW-DF2, 0.33 (37%) in r²SCAN+rVV10, 0.18 (21%) in optB88-vdW and 0.27 (30%) in RPBE. These are too few for a pass.", "A lower arrangement may exist. A fragment that is no step's reactant has seldom had such a start.", "Of 161 random states and tops on covered faces, a search twice as long from another seed found one lower by over 0.1 eV for 29 (18%), by 1.12 eV at most, and only a higher one for 25. It found one for 1 of the 2 that had none.", "In 14 random cases with no spin in the narrower cells, VASP's r²SCAN+rVV10 gave the saddles' heights over their two ends within 0.008 eV of this program's on average (1.0% of their mean size), and 0.04 eV at worst."], "outcome": "The top is a saddle that was converged on DFT's forces, with a negative curvature along its mode. DFT relaxations from its two sides gave the structures before and after it. Those could stop at 0.05 eV/Å, so either may be a shelf and no true minimum.", "top_above_the_reactants_eV": {"covered": {"rev-vdW-DF2": 0.23, "r²SCAN+rVV10": 0.24, "optB88-vdW": 0.2, "RPBE": 0.13, "range": "0.11 eV, 55% of their mean size (0.04 eV without RPBE)"}, "clean": {"rev-vdW-DF2": 0.19, "r²SCAN+rVV10": 0.21, "optB88-vdW": 0.18, "RPBE": 0.19}}, "top_above_the_free_molecule_eV": {"covered": {"rev-vdW-DF2": -2.81, "r²SCAN+rVV10": -3.28, "optB88-vdW": -2.8, "RPBE": -0.74, "range": "2.54 eV, 106% of their mean size (0.48 eV without RPBE)", "signs": "agree"}, "clean": {"rev-vdW-DF2": -3.15, "r²SCAN+rVV10": -3.49, "optB88-vdW": -3.11, "RPBE": -1.68}}, "rise_of_the_top_from_the_clean_face_eV": {"rev-vdW-DF2": 0.34, "r²SCAN+rVV10": 0.21, "optB88-vdW": 0.31, "RPBE": 0.93, "range": "0.72 eV, 161% of their mean size (0.13 eV without RPBE)", "signs": "agree"}, "entrance": "PET-MAD pressed the molecule through the layer onto the slab and lifted it off in several ways, and DFT relaxed only the highest point of the lowest one or two, with the height of its centre held and springs that keep its bonds from stretching far, which can raise it. A point whose layer then moved by over 0.8 Å is passed over, so the easiest way in may be lower. It lay 5.7 Å from the slab, and at -0.21 eV against the free molecule in rev-vdW-DF2. So no clear barrier over the gas was seen, but the potential may hide one further in. The layer moved by up to 0.3 Å in that relaxation, so a point further in may lie higher.", "rates": {"about": "By transition-state theory, at kT/h over the highest in free energy of the top and the two sides, with no tunnelling, diffusion or count of equivalent paths. Where two fragments meet, a constant is per site, and is to be multiplied by both coverages. The adsorbate's atoms vibrate harmonically on a rigid slab, with imaginary modes and those under 50 cm⁻¹ raised to that, which understates the entropy of what is loosely bound. They leave out the layer's own vibrations and the entropy of its arrangements. The products apart have no energy here, so no rise to them is counted.", "°C": [200, 300, 400], "forward": {"rev-vdW-DF2_zero_point_change_to_the_top_eV": -0.01, "rev-vdW-DF2_prefactor_over_the_top_at_300_°C_per_s": "3.2e+12", "log10_rate_constant_per_s": {"rev-vdW-DF2": [10.1, 10.5, 10.8], "r²SCAN+rVV10": [10.0, 10.5, 10.8], "optB88-vdW": [10.4, 10.8, 11.0], "RPBE": [11.1, 11.4, 11.6], "range": [1.1, 0.9, 0.8], "range_without_RPBE": [0.4, 0.3, 0.2]}}, "from_the_gas": {"about": "Of an ideal gas that is trapped at every collision, and then either leaves or takes this step, on 15 sites a nm². It assumes a free way to where the path begins, which may be a ready hole in the layer, so the real chance may be orders of magnitude lower.", "collisions_per_site_and_s_at_10_Pa": [5800.0, 5300.0, 4900.0], "log10_chance_per_collision_if_the_way_in_is_free": {"rev-vdW-DF2": [0.0, 0.0, 0.0], "r²SCAN+rVV10": [0.0, 0.0, 0.0], "optB88-vdW": [0.0, 0.0, 0.0], "RPBE": [0.0, -0.2, -0.7], "range": [0.0, 0.2, 0.7], "range_without_RPBE": [0.0, 0.0, 0.0]}}}, "in_rev-vdW-DF2": {"apart": {"RhCl(CO)2*": "Rh to 2 Al and 2 Rh; C to 1 Rh; Cl to 1 Rh"}, "along_the_path": {"before": {"eV_against_the_top_on_the_structures_mesh": -0.26, "parting_Rh1–C4_Å": 2.0, "bonded": "Rh to 2 Al and 2 Rh; C to 1 Rh; Cl to 1 Rh"}, "top": {"eV_against_the_top_on_the_structures_mesh": 0.0, "parting_Rh1–C4_Å": 2.69, "bonded": "Rh to 2 Al and 2 Rh; C to 1 Rh; Cl to 1 Rh"}, "after": {"eV_against_the_top_on_the_structures_mesh": -0.03, "parting_Rh1–C4_Å": 3.08, "bonded": "Rh to 2 Al and 2 Rh; C to 1 Rh; Cl to 1 Rh"}}, "at_the_top": {"bonds_to_the_slab_Å": {"Rh1–Al(s)": [2.44, 2.54], "Rh1–Rh(s)": [2.75, 2.88], "C4–Rh(s)": [1.88], "Cl6–Rh(s)": [2.51]}, "own_bonds_Å": {"Rh1–C2": 1.89, "C2–O3": 1.15, "C4–O5": 1.17, "Rh1–Cl6": 2.35}, "bader_charge_e": -1.17, "bader_charges_e": {"Rh1": -0.34, "C2": 0.97, "O3": -1.1, "C4": 0.87, "O5": -1.13, "Cl6": -0.44}, "work_function_eV": {"the_layer_alone": 4.43, "with_it": 4.88}, "wavenumbers_cm-1": "73i 59 72 94 116 130 138 152 159 273 318 336 416 420 439 474 1891 1991", "to_the_nearest_spectators_Å": ["Cl6–H(l) 2.67", "Rh1–H(l) 2.78", "Rh1–H(l) 2.84"], "structure_Å": "Rh1 0.00 0.00 1.90; C2 -0.86 -0.11 3.57; O3 -1.30 -0.27 4.63; C4 -2.06 1.73 1.92; O5 -2.44 2.15 2.95; Cl6 1.93 -1.23 2.46; Al(s) 0.84 1.44 -0.02; Al(s) -1.04 -1.22 0.05; Rh(s) 1.64 -1.08 -0.02; Rh(s) -1.81 1.34 0.10; H(l) 4.23 0.10 2.21; H(l) -0.65 -2.65 2.46; H(l) 0.44 2.76 2.41"}}, "doubts": ["Some of these results are doubtful; see the notes after them."], "notes_on_the_results": {"doubts": ["In rev-vdW-DF2 2 of 5 starts of RhCl(CO)2* on the clean face didn't stay as they were. The lowest of those became Rh(CO)2* + Cl*, 0.73 eV below the given state, which may be short-lived.", "On PET-MAD 31 of 112 starts of RhCl(CO)2* on the clean face broke up, so it may split as it lands. Its state is only the lowest that stayed whole."]}, "run_times": ["a search for a fragment's layers with the learned potential PET-MAD (148 atoms): 6,263 s on 16 vCPUs (AMD EPYC).", "anneals by molecular dynamics, and relaxations with a learned potential, and not DFT (92 atoms): 161 s on one shared H100.", "relaxations with a learned potential, and not DFT (92 atoms): 2 s on one shared H100.", "rev-vdW-DF2 relaxation of a slab in our DFT code, 4 runs (92 atoms): 83 to 203 s each on 16 vCPUs (AMD EPYC).", "rev-vdW-DF2 single point on a slab in our DFT code, with a search for lower electronic states, 3 runs (92 to 98 atoms): 28 to 555 s each on 16 vCPUs (AMD EPYC, Intel Xeon).", "a search for a fragment's poses with the learned potential PET-MAD (70 atoms): 886 s on 16 vCPUs (AMD EPYC).", "a search for a step's saddles with the learned potential PET-MAD, 2 runs (70 to 98 atoms): 1,008 to 1,184 s each on 16 vCPUs (AMD EPYC, Intel Xeon).", "a search for a fragment's poses among spectators with the learned potential PET-MAD (98 atoms): 931 s on 16 vCPUs (Intel Xeon).", "rev-vdW-DF2 search for a saddle and its ends in our DFT code, with the learned potential PET-MAD choosing the steps (98 atoms): 655 s on 16 vCPUs (AMD EPYC).", "r²SCAN+rVV10 single point on a slab in our DFT code, with a search for lower electronic states, 2 runs (92 to 98 atoms): 102 to 132 s each on 16 vCPUs (AMD EPYC).", "optB88-vdW single point on a slab in our DFT code, with a search for lower electronic states, 2 runs (92 to 98 atoms): 48 to 51 s each on 16 vCPUs (AMD EPYC).", "RPBE single point on a slab in our DFT code, with a search for lower electronic states, 2 runs (92 to 98 atoms): 42 to 65 s each on 16 vCPUs (AMD EPYC, Intel Xeon).", "rev-vdW-DF2 force constants of an adsorbate by finite differences in our DFT code (98 atoms): 866 s on 16 vCPUs (Intel Xeon)."]}